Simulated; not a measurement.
{"property": "capture of carriers at a defect's level", "host": "monoclinic HfO₂", "formula": "HfO2", "space_group": "P2_1/c", "defect": "Nb on a site of Hf next to a vacancy of Hf", "symbol": "Nb_Hf–v_Hf", "level": "(0/-1)", "method": "Every value is calculated by DFT, and not measured, in our plane-wave PAW DFT code. Each is under its method's name: the screened hybrid HSE06; DD-r²SCAN, which is r²SCAN with a share of 1/ε∞ = 0.22 of unscreened exact exchange; the middle-range hybrid HISS; or plain r²SCAN, whose gap is too narrow. The cell has 144 sites, on r²SCAN's lattice, with one mean-value k-point and smooth cutoffs centred on 510 eV (HSE06 and HISS) and 540 eV (DD-r²SCAN and r²SCAN). Each charge's start came from a search of many sites, shapes and spins in r²SCAN and HSE06, on an earlier build. HSE06 relaxed those starts. To find two states that a downhill path joins, one charge's structure is then given the other charge and relaxed. Each method relaxed both states at those spins, and followed each along the line through the minima, with closed shells kept unpolarised. Lower electronic states were searched for at both minima's structures, and not at the other points. The points take a looser SCF tolerance than the default, which moved a test's energy by under 0.2 meV. Where the carrier leaves its orbital on the defect, the difference of the two curves is extended as a straight line. Levels have Kumagai and Oba's correction (Phys. Rev. B 89, 195205), and count from that method's own band edges. The ions beyond the cell are added, as a second vibration that a point charge displaces, to the relaxation energies, Huang–Rhys factors, light, barriers and cross-sections. Cross-sections follow Alkauskas, Yan and Van de Walle (Phys. Rev. B 90, 075202), on each method's anharmonic curves. All take HSE06's electron–phonon coupling with the bands within 26 meV of the edge, uncorrected for the cell's charge, and a point charge's Sommerfeld factor at HSE06's harmonic mean mass. That analysis is by our own code. There is no spin–orbit coupling, dispersion term, vibrational entropy or narrowing of the gap by vibrations.", "lab_check": {"result": "This kind missed most of the marks that were set before it was compared with measurements. Only its levels passed. The figures are HSE06's, mostly for Si, Ge and GaN, and no gate oxide or silicon nitride was checked.", "levels": "Passed in HSE06 and DD-r²SCAN, and missed in the other two. 55 of 57 were found, and missed by 0.13 eV on average (10% of the gap), and by up to 0.67. DD-r²SCAN's missed by 0.13, HISS's by 0.18 and r²SCAN's by 0.28. Differences within a host missed by 0.14 eV, which is 90% of their mean size, though those over 0.2 eV had the right sign in 93% of pairs. The only three in oxides (Ga₂O₃ and ZnO) were all about 0.4 eV too shallow (34 to 71% of their depth). HSE06's gaps of GaN and AlN are 8% too narrow, and the other hybrids' 5 to 16% too wide. Oxides' gaps may be further off.", "relaxation_energies": "Missed. 20 were too large by 0.17 eV on average (53% of the measured mean), as an offset and not a factor, and the other hybrids' were larger still. In GaN about 0.07 eV of that comes from how the measured ones are defined. Changes within a host were good to 28%, and those over 0.1 eV had the right sign in 96% of pairs. Ten phonon energies were 37% too low, largely as they leave out the ions beyond the cell.", "light": "Missed. All 16 energies were too low, by 0.45 eV on average (17%; DD-r²SCAN's missed by 12% and HISS's by 11%) and by up to 1.3 in ZnO, though changes over 0.2 eV within a host all had the right sign. Ten widths in GaN were within 11% on average, but their order was unreliable.", "cross_sections": "Missed badly. 30 of 44 got a value. The 16 that release under three times their relaxation energy were off by a median factor of 10, and by up to 10⁵. The other 14 were off by a median factor of about 6,000, and by up to 10¹⁰ or more, nearly all too low, as were all 7 at attractive centres.", "barriers": "Missed. The cross-sections' own had a value for only 11, which missed by 0.02 eV on average, or as much as their size. Of the 16 classical barriers on the curves, 8 were under 0.1 eV, and the rest were 0.12 to 2.3 eV. So a high barrier or a small cross-section here doesn't show that the real capture is slow."}, "known_error": "A random sample, of 69 levels of 25 defects, was repeated in HSE06 in a cell about twice as large, at one k-point. In gaps over 2 eV the levels moved by 0.3% of the gap on average, the relaxation energies by 1.5% of their mean and the barriers by 5% of theirs. In narrower gaps those were 1.3%, 7% and 27%, the last mostly in a few cases. Cross-sections typically moved under twofold, but at worst by over 10⁵ (in Ge). By the later, fuller set of those repeats, about one in nine distances between the minima, and one in seven Huang–Rhys factors, moved by 10% or more. Searching 26 crossings in all coordinates changed their barriers by about 20% of their mean, and lowered 5 by over 0.1 eV. In a small cell, VASP's HSE06 repeated 172 sums of the two relaxation energies to 0.3% of their mean in the wider gaps, and to 0.5% in the narrower. In one more it ended in another electronic state, and was 55% higher. A barrier that rests on an extended curve is rough. Searching 61 defects again, with three times the random moves, found a lower state at 7 of their 183 stable charges (4%).", "definitions": "Q is the mass-weighted distance along the straight line from the higher charge's minimum (x = 0) to the lower's (x = 1). A charge's relaxation energy is its energy at the other's structure above its own minimum. Its phonon energy is from the cell's curvature along Q about that minimum, and its Huang–Rhys factor counts the phonons in its relaxation. A barrier on the curves is the least classical energy at which the two states meet, with the carrier at its band's edge. Tunnelling or a crossing off the line can make a real activation energy far lower, and a repulsive centre's field adds to it. Marcus's is (released − λ)²/4λ, for the mean relaxation energy λ, where the two are within twofold. A capture is inverted if it releases more than the final charge's relaxation energy. Light's energies are vertical ones, between the level and that band's edge. They're given where they lie in the gap and both charges keep the carrier on the defect, and don't show that it glows. A width is at half height, for a Gaussian. It takes one vibration along the line for all those in the cell, and so is narrower than they would give wherever soft and stiff ones both take part. A cross-section is for direct capture by many phonons alone, into one final structure, and is the coefficient over √(3kT/m), with the density-of-states mass. It leaves out capture through excited or hydrogen-like states, other vibrations, Auger capture and light, so a real one can be far larger. The carrier is taken to be in its band, though many oxides trap holes by themselves. A host's atom between the sites, with an empty site beside it, has sometimes just swung aside by about 1 Å, with its bonds whole. A small v is a vacancy.", "notes_with_values_in_HSE06_unless_they_name_another_method": ["In this host HSE06 traps a hole with no defect, about 0.11 eV from its band's edge. So a defect binds one only by as much as its level is deeper than that.", "Some of these results are doubtful; see the notes after them."], "band_gap_eV": {"HSE06": 5.72, "DD-r²SCAN": 6.58, "HISS": 6.58, "r²SCAN": 4.59}, "level_above_valence_band_eV": {"HSE06": 1.79, "DD-r²SCAN": 2.2, "HISS": 2.3, "r²SCAN": 0.98}, "distance_between_the_minima_u½Å": {"HSE06": 4.09, "DD-r²SCAN": 4.07, "HISS": 4.07, "r²SCAN": 3.9}, "longest_move_of_an_atom_Å": {"HSE06": 0.29, "DD-r²SCAN": 0.28, "HISS": 0.28, "r²SCAN": 0.29}, "part_of_each_relaxation_energy_from_ions_beyond_the_cell_eV": 0.28, "states": [{"charge": 0, "net_spin_μB": 1, "structure_in_HSE06": "One O lies between the sites, with 1 O at 1.30 Å and 2 Hf at 2.38 to 2.82 Å. One Nb lies on a 7-fold site of Hf, with 7 O at 1.85 to 2.27 Å. A 7-fold site of Hf is empty, 1.90 Å from the O and 3.37 Å from the Nb. A 3-fold site of O is empty, 1.11 Å from the O and 3.78 Å from the Nb. The two empty sites are 2.04 Å apart. Those two atoms are 3.15 Å apart.", "relaxation_is_a_rough_one_from_an_extended_curve_in": "r²SCAN", "relaxation_energy_eV": {"HSE06": 1.52, "DD-r²SCAN": 1.58, "HISS": 1.71, "r²SCAN": 1.14}, "phonon_energy_meV": {"HSE06": 24, "DD-r²SCAN": 25, "HISS": 26, "r²SCAN": 23}, "Huang_Rhys_factor": {"HSE06": 54.0, "DD-r²SCAN": 55.0, "HISS": 59.0, "r²SCAN": 41.0}}, {"charge": -1, "net_spin_μB": 0, "structure_in_HSE06": "One O lies between the sites, with 1 O at 1.42 Å and 2 Hf at 2.22 to 2.44 Å. One Nb lies on a 7-fold site of Hf, with 7 O at 1.85 to 2.24 Å. A 7-fold site of Hf is empty, 2.12 Å from the O and 3.28 Å from the Nb. A 3-fold site of O is empty, 1.35 Å from the O and 3.70 Å from the Nb. The two empty sites are 2.04 Å apart. Those two atoms are 3.07 Å apart.", "relaxation_energy_eV": {"HSE06": 1.59, "DD-r²SCAN": 1.65, "HISS": 1.72, "r²SCAN": 1.41}, "phonon_energy_meV": {"HSE06": 28, "DD-r²SCAN": 28, "HISS": 29, "r²SCAN": 27}, "Huang_Rhys_factor": {"HSE06": 50.0, "DD-r²SCAN": 52.0, "HISS": 53.0, "r²SCAN": 45.0}}], "electron_capture": {"reaction": "Nb_Hf–v_Hf(0) + e⁻ → Nb_Hf–v_Hf(-1)", "centre": "neutral", "energy_released_eV": {"HSE06": 3.93, "DD-r²SCAN": 4.38, "HISS": 4.28, "r²SCAN": 3.61}, "Marcus's_barrier_eV": {"HSE06": 0.91, "DD-r²SCAN": 1.18, "HISS": 0.96, "r²SCAN": 1.07}, "emitted_light_eV": {"HSE06": 2.34, "DD-r²SCAN": 2.73, "HISS": 2.56, "r²SCAN": 2.2}, "its_width_at_0_K_eV": {"HSE06": 0.54, "DD-r²SCAN": 0.55, "HISS": 0.56, "r²SCAN": 0.52}, "absorbed_light_that_frees_the_carrier_eV": {"HSE06": 5.45, "DD-r²SCAN": 5.97, "HISS": 5.99}, "direct_multiphonon_cross_section_at_300_K_cm²": {"HSE06": "under 1e-24", "DD-r²SCAN": "under 1e-24", "HISS": "under 1e-24", "r²SCAN": "under 1e-24"}, "in_HSE06": {"coupling_eV_per_u½Å": 0.016, "coupling_taken_at": "Nb_Hf–v_Hf(-1)", "Sommerfeld_factor_at_300_K": 1.0}}, "hole_capture": {"reaction": "Nb_Hf–v_Hf(-1) + h⁺ → Nb_Hf–v_Hf(0)", "centre": "attractive", "energy_released_eV": {"HSE06": 1.79, "DD-r²SCAN": 2.2, "HISS": 2.3, "r²SCAN": 0.98}, "barrier_rests_on_an_extended_curve_in": "HSE06, DD-r²SCAN, HISS and r²SCAN", "barrier_on_the_curves_eV": {"HSE06": 0.02, "DD-r²SCAN": 0.07, "HISS": 0.06, "r²SCAN": 0.01}, "Marcus's_barrier_eV": {"HSE06": 0.01, "DD-r²SCAN": 0.05, "HISS": 0.05, "r²SCAN": 0.02}, "emitted_light_eV": {"HSE06": 0.27, "DD-r²SCAN": 0.61, "HISS": 0.58}, "absorbed_light_that_frees_the_carrier_eV": {"HSE06": 3.38, "DD-r²SCAN": 3.85, "HISS": 4.02, "r²SCAN": 2.39}, "doubts_on_the_cross_section": "A value over 1.4e-14 cm² passes what s-wave scattering allows at 300 K, so it only shows that the capture is very fast.", "direct_multiphonon_cross_section_at_300_K_cm²": {"HSE06": 7.1e-14, "DD-r²SCAN": 1.4e-14, "HISS": 2.1e-14, "r²SCAN": 8.5e-14}, "its_range_among_the_hybrids_in_decades": 0.7, "in_HSE06": {"coupling_eV_per_u½Å": 0.011, "coupling_taken_at": "Nb_Hf–v_Hf(0)", "Sommerfeld_factor_at_300_K": 15.0, "coefficient_at_300_K_cm³_per_s": 4.7e-07, "cross_section_cm²": {"150 K": 1.3e-13, "450 K": 4.8e-14}, "its_activation_energy_near_300_K_eV": -0.02}}, "agreement_between_methods": {"the_level_lies": {"in the gap's lower half": "HSE06, DD-r²SCAN, HISS and r²SCAN"}, "the_lower_barrier_on_the_curves_is": {"the hole's": "HSE06, DD-r²SCAN, HISS and r²SCAN"}, "the_electron's_capture_is": {"inverted": "HSE06, DD-r²SCAN, HISS and r²SCAN"}, "the_hole's_capture_is": {"inverted": "HSE06, DD-r²SCAN and HISS", "not inverted": "r²SCAN"}, "range_of_λ_among_the_hybrids_as_percent_of_its_mean": 10}, "atoms_in_HSE06": {"orbital_that_takes_the_carrier": "By Löwdin's projections at x = 0.5 and one k-point, which can make like atoms differ, it has 47% on O1 (mostly p) and 35% on O2 (mostly p), and 1% on the half of the atoms that is furthest from the defect.", "bonds_and_near_distances_that_change_most_Å_from_0_to_-1": ["Hf3–O1 2.820 → 2.444", "O9–O1 4.091 → 4.355", "O11–O1 3.044 → 3.275", "O2–Nb1 2.273 → 2.045", "O2–O11 3.921 → 4.123", "Hf1–O1 2.379 → 2.221", "Hf3–O2 2.284 → 2.132", "O13–Hf3 2.108 → 2.236", "O2–O1 1.295 → 1.422"], "shortest_distances_between_a_vacancy's_neighbours_Å": ["O–O 1.30 → 1.42 (2.79 in the perfect crystal)", "O–O 2.50 → 2.51 (2.57 in the perfect crystal)", "O–O 2.79 → 2.79 (2.57 in the perfect crystal)", "O–O 2.75 → 2.85 (2.53 in the perfect crystal)", "O–O 2.85 → 2.86 (3.25 in the perfect crystal)", "O–O 2.86 → 2.87 (2.65 in the perfect crystal)"], "columns": "atom | place at x = 0, in Å from the defect's middle | move to x = 1, in Å | moments at x = 0 and 1, in μB | Bader charges likewise", "nearest_atoms": ["O1 | -0.17 0.94 -0.05 | 0.03 0.18 0.23 | 0.50 0.00 | -0.35 -0.68", "Nb1 | 1.38 -1.21 1.65 | -0.09 0.02 -0.04 | 0.00 0.00 | 2.89 2.90", "O2 | -0.18 0.35 1.10 | 0.04 -0.12 0.18 | 0.41 0.00 | -0.43 -0.70", "O5 | 2.94 -2.15 0.86 | -0.02 0.00 -0.02 | 0.00 0.00 | -1.33 -1.35", "O6 | 1.90 0.31 3.03 | 0.04 0.03 0.06 | 0.01 0.00 | -1.37 -1.39", "Hf1 | 1.82 2.00 -0.81 | -0.12 -0.03 0.08 | 0.01 0.00 | 2.75 2.75", "O7 | 2.40 -2.14 3.33 | -0.03 0.02 -0.01 | 0.00 0.00 | -1.38 -1.38", "O8 | 2.41 0.46 0.52 | 0.00 -0.02 0.03 | 0.00 0.00 | -1.38 -1.38", "O9 | -1.93 -2.21 -1.99 | 0.00 0.00 -0.01 | 0.00 0.00 | -1.33 -1.34", "O10 | 0.89 2.50 -2.61 | -0.02 -0.02 0.02 | 0.00 0.00 | -1.38 -1.38", "O11 | -2.31 0.55 -2.19 | -0.02 0.00 -0.01 | 0.01 0.00 | -1.35 -1.35", "O12 | 0.55 3.47 -0.16 | 0.04 0.13 -0.04 | 0.03 0.00 | -1.34 -1.35", "Hf3 | -1.75 1.60 2.18 | 0.13 -0.04 -0.12 | 0.01 0.00 | 2.76 2.77", "O13 | -2.71 3.07 3.36 | 0.03 0.00 -0.03 | 0.00 0.00 | -1.40 -1.41"]}, "curves_in_HSE06": {"columns": "x | Q in u½Å | the cell's energy in eV above its own minimum, of Nb_Hf–v_Hf(0) | of Nb_Hf–v_Hf(-1). Brackets mark a point that the curve leaves out, as one charge's electrons are changing their state there or before it, and a dash one that wasn't obtained.", "points": ["-1.61 | -6.57 | 2.592 | 6.412", "-0.73 | -2.98 | 0.583 | 3.369", "-0.34 | -1.39 | 0.131 | 2.189", "0.00 | 0.00 | 0.000 | 1.305", "0.25 | 1.02 | 0.076 | 0.768", "0.50 | 2.05 | 0.307 | 0.356", "0.75 | 3.07 | 0.698 | 0.092", "1.00 | 4.09 | 1.234 | 0.000", "1.31 | 5.36 | (1.776) | 0.155", "1.60 | 6.56 | – | 0.616", "1.90 | 7.76 | – | 1.415", "2.20 | 8.98 | – | 2.612"]}, "host_crystal": {"primitive_cell_Å": ["5.1136 0.0000 -0.0068", "0.0000 5.1816 0.0000", "-0.8647 0.0000 5.2237"], "supercell_matrix": [[-1, 2, -1], [1, 2, 1], [2, -1, -1]], "nearest_image_Å": 12.4, "means_over_directions_in_r²SCAN": {"optical_permittivity": 4.55, "static_permittivity": 17.6, "mean_longitudinal_optical_phonon_meV": 83}, "masses_of_one_band_and_valley_in_HSE06": {"electron": {"density_of_states": 1.6, "harmonic_mean": 1.3}, "hole": {"density_of_states": 3.1, "harmonic_mean": 2.7}}}, "notes_on_the_results": {"notes_with_values_in_HSE06_unless_they_name_another_method": ["This Nb_Hf–v_Hf(0) lies 0.19 eV above the lowest that was found at that charge, and so is metastable. The level between the two charges' lowest states is at 1.98 eV from the valence band's edge.", "Nb_Hf–v_Hf(0) is never the lowest charge (a negative U), by at least 0.08 eV: +1 and -3 are equal at 1.81 eV from the valence band's edge.", "Nb_Hf–v_Hf(-1) is never the lowest charge (a negative U), by at least 0.25 eV: +1 and -3 are equal at 1.81 eV from the valence band's edge."]}, "run_times": ["HSE06 relaxation and search for lower electronic states in our DFT code, 4 runs (143 atoms): 29 to 49 s each on one H100.", "HSE06 in our DFT code: both charges' relaxations, the points of both curves, and the searches for lower electronic states (143 atoms): 214 s on one H100.", "HSE06 relaxation of the perfect supercell, and band edges in the primitive cell, in our DFT code (144 atoms): 19 s on one H200.", "HSE06 electron–phonon couplings with the band edges in our DFT code (143 atoms): 166 s on one H100.", "DD-r²SCAN in our DFT code: both charges' relaxations, the points of both curves, and the searches for lower electronic states (143 atoms): 309 s on one H100.", "DD-r²SCAN relaxation of the perfect supercell, and band edges in the primitive cell, in our DFT code (144 atoms): 17 s on one H200.", "HISS in our DFT code: both charges' relaxations, the points of both curves, and the searches for lower electronic states (143 atoms): 294 s on one H100.", "HISS relaxation of the perfect supercell, and band edges in the primitive cell, in our DFT code (144 atoms): 49 s on one H200.", "r²SCAN in our DFT code: both charges' relaxations, the points of both curves, and the searches for lower electronic states (143 atoms): 1,083 s on 32 vCPUs (AMD EPYC 9755).", "r²SCAN relaxation of the perfect supercell, and band edges in the primitive cell, in our DFT code (144 atoms): 20 s on 32 vCPUs (AMD EPYC)."]}